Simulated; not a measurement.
{"step": "SiI3OH* → SiI2OH* + I*", "face": "tetragonal WSi₂(112)", "about": "Part of a network of reactions for the thermal atomic layer deposition of WSi2 on itself. The slab was cut from the crystal at rev-vdW-DF2's lattice (a = 3.226, c = 7.858 Å), and is 8.4 Å thick, with its lowest 57% of atoms held and Si outermost. In rev-vdW-DF2 it had the lowest surface energy of 19 endings of 9 low-index faces that aren't polar, each in its smallest cell, at chemical potentials midway between those of the film's equilibria with its two neighbouring solids. In rev-vdW-DF2's tests of this slab with Cl, CO and an adatom, a finer k-mesh than the energies' moved an energy of adsorption by up to 0.005 eV (0.3%), a wider cell (where the site was the same) by 0.04 eV (2.4%), and more held layers by 0.09 eV (5.5%), where the percentages are of those energies' mean size. Its outer atoms shift off their symmetric places, in patterns that lie within 0.02 eV a cell of one another. The film is taken to be this form of the crystal, though it may grow in another, or be amorphous.", "method": "Plane-wave PAW DFT in our DFT code. rev-vdW-DF2 made the structures and vibrations, from starts that learned potentials proposed, and r²SCAN+rVV10, optB88-vdW and RPBE are single points on those structures. optB88-vdW is close kin to rev-vdW-DF2, so their agreement shows little, and RPBE has no dispersion, so it binds large fragments too weakly. A star marks what is adsorbed. Each fragment is alone in its cell on a clean face, where a film that grows is crowded and rough. Energies are electronic, with no zero-point energy unless they say so. The slab is W24Si60, with its lowest 48 atoms held, in a cell of 1.24 nm² by 27.5 Å, with a dipole correction. Its k-mesh is 2×2 shifted for structures and 3×3 for energies, which are extrapolated from a Gaussian smearing of 0.2 eV. Each energy had a search for lower electronic states. rev-vdW-DF2's also tested for a magnet, and the other methods have spin only where it found one. Wavenumbers are with the slab held still, so by the reduced mass the stretch of a bond to one of its atoms is too low, by up to about half where that atom is much the lighter. Reactants and products are each at their lowest found, and apart, from runs that aren't among those timed here. For a metal complex that any cycle doses, a whole silane, H2, O2, O3 and N2O, that is only among the forms in which it lands from the gas. Free molecules and solids were relaxed in rev-vdW-DF2 too, in cells and meshes of their own, and each method has one cutoff for them and the slab. Atoms count as bonded within 1.22 times the sum of their covalent radii plus 0.1 Å, and hollows of different stacking aren't told apart.", "search": "The learned potential PET-MAD began 18 scans and 40 guesses with the bonds half made, and refined the lowest, which it also tried at 24 other places. Another learned potential climbed from 32 copies of the lowest tops. DFT tried 3 of the lowest paths, and a lower one may exist. Moves between sites and conformers are taken to be faster than the step. One calculator jumped between all these structures, which is the likely cause of any warning on its trajectory's energy.", "known_errors": ["Against 15 barriers of small molecules on Ru, Rh, Ir and NiAl, derived from measurements (three are those of functionals that match molecular beams, one of them RPBE), the mean absolute error was 0.41 eV (46% of the mean size) in rev-vdW-DF2, 0.50 (55%) in r²SCAN+rVV10, 0.35 (39%) in optB88-vdW and 0.16 (18%) in RPBE. On average rev-vdW-DF2 put the 7 from the gas 0.56 eV (77%) too low, the 5 splittings on the surface 0.29 eV (31%) too low and the 3 recombinations 0.28 eV (22%) too high. In rev-vdW-DF2, 29 differences between them of over 0.2 eV (0.87 on average) were 58% off, and 86% had the right sign. So rev-vdW-DF2 missed our pass mark (0.2 eV and 25%, with differences under 50% off and 85% right in sign). RPBE met it. Trends between faces are barely tested. No measured case had a halogen, a precursor or a large ligand, or was on Mo or a silicide.", "A random 162 steps were searched again on PET-MAD alone, about three times as hard and from another seed. In rev-vdW-DF2 its top was over 0.1 eV lower (about 14% of a typical barrier) in 24, and that much higher in 11. Only 10 of the lower ones were converged saddles that lead to the products, and those were at most 0.5 eV lower.", "As a test of the program alone, VASP made r²SCAN+rVV10 single points on the same structures for 1099 steps of smaller fragments without spin. Its barriers differed from our DFT code's by a mean 0.004 eV (0.6% of their mean size), and by at most 0.03."], "outcome": "The top is a saddle that was converged on DFT's forces, with a negative curvature along its mode. DFT relaxations from its two sides gave the structures before and after it. Those could stop at 0.05 eV/Å, so either may be a shelf and no true minimum.", "top_above_the_reactants_eV": {"r²SCAN+rVV10": 0.31, "optB88-vdW": 0.19, "RPBE": 0.17}, "top_above_the_free_molecule_eV": {"r²SCAN+rVV10": -0.58, "optB88-vdW": -0.72, "RPBE": 0.3, "signs": "differ, but only by RPBE's"}, "reaction_energy_eV": {"rev-vdW-DF2": -1.69, "r²SCAN+rVV10": -1.8, "optB88-vdW": -1.56, "RPBE": -1.37, "range": "0.43 eV, 27% of their mean size (0.24 eV without RPBE)", "signs": "agree"}, "rates": {"about": "By transition-state theory, at kT/h over the highest in free energy of the top and the two sides, with no tunnelling, diffusion or count of equivalent paths. Where two fragments meet, a constant is per site, and is to be multiplied by both coverages. The adsorbate's atoms vibrate harmonically on a rigid slab, with imaginary modes and those under 50 cm⁻¹ raised to that, which understates the entropy of what is loosely bound.", "°C": [200, 300, 400], "forward": {"rev-vdW-DF2_zero_point_change_to_the_top_eV": -0.03, "rev-vdW-DF2_prefactor_over_the_top_at_300_°C_per_s": "7.0e+12", "log10_rate_constant_per_s": {"rev-vdW-DF2": [11.1, 11.5, 11.7], "r²SCAN+rVV10": [9.8, 10.4, 10.8], "optB88-vdW": [11.1, 11.4, 11.7], "RPBE": [11.3, 11.6, 11.8], "range": [1.5, 1.2, 1.0], "range_without_RPBE": [1.3, 1.1, 0.9]}}, "backward": {"rev-vdW-DF2_zero_point_change_to_the_top_eV": -0.01, "rev-vdW-DF2_prefactor_over_the_top_at_300_°C_per_s": "6.8e+12", "log10_rate_constant_per_s": {"rev-vdW-DF2": [-7.0, -3.5, -1.1], "r²SCAN+rVV10": [-9.6, -5.7, -2.9], "optB88-vdW": [-5.7, -2.5, -0.2], "RPBE": [-3.4, -0.6, 1.4], "range": [6.2, 5.1, 4.3], "range_without_RPBE": [3.9, 3.2, 2.7]}}, "from_the_gas": {"about": "Of an ideal gas that is trapped at every collision, and then either leaves or takes this step, on 15 sites a nm².", "collisions_per_site_and_s_at_10_Pa": [3900.0, 3600.0, 3300.0], "log10_chance_per_collision": {"rev-vdW-DF2": [0.0, -0.2, -0.7], "r²SCAN+rVV10": [-0.1, -0.5, -1.0], "optB88-vdW": [0.0, -0.1, -0.3], "RPBE": [-8.9, -8.2, -7.6], "range": [8.9, 8.1, 7.3], "range_without_RPBE": [0.1, 0.4, 0.7]}}}, "in_rev-vdW-DF2": {"apart": {"SiI3OH*": "I to 1 Si", "I*": "I to 1 Si", "SiI2OH*": "Si to 2 Si and 1 W; I to 1 Si (×2)"}, "along_the_path": {"before": {"eV_against_the_top_on_the_structures_mesh": -0.16, "parting_Si3–I4_Å": 2.48, "bonded": "no bond to the slab"}, "top": {"eV_against_the_top_on_the_structures_mesh": 0.0, "parting_Si3–I4_Å": 2.7, "bonded": "I to 1 Si (×2)"}, "after": {"eV_against_the_top_on_the_structures_mesh": -1.1, "parting_Si3–I4_Å": 4.32, "bonded": "I to 1 Si (×3)"}}, "at_the_top": {"bonds_to_the_slab_Å": {"I4–Si(s)": [2.74], "I6–Si(s)": [2.78]}, "own_bonds_Å": {"O1–H2": 0.98, "O1–Si3": 1.64, "Si3–I4": 2.7, "Si3–I5": 2.5, "Si3–I6": 2.67}, "bader_charge_e": -0.24, "bader_charges_e": {"O1": -1.4, "H2": 0.56, "Si3": 1.56, "I4": -0.3, "I5": -0.37, "I6": -0.3}, "work_function_eV": {"clean": 4.63, "with_it": 4.73}, "largest_move_of_a_slab_atom_Å": 0.5, "wavenumbers_cm-1": "41i 10 15 21 33 37 52 67 68 145 150 193 262 338 360 769 883 3425", "structure_Å": "O1 0.00 0.00 2.52; H2 -0.17 0.37 1.62; Si3 0.97 0.82 3.56; I4 0.71 3.37 2.72; I5 0.40 -0.16 5.79; I6 3.48 0.42 2.75; Si(s) 0.58 3.71 0.00; Si(s) 3.91 0.36 0.00"}}, "notes": ["SiI3OH* is taken as it lands from the gas, with no full bond from its Si to the slab. A form with one may be much lower, and may be the one in which it lands on another face.", "In RPBE the reactant lies above the free molecule at this structure, so that method's rates here mean little."], "run_times": ["a search for a fragment's poses with the learned potential PET-MAD (90 atoms): 537 s on 16 vCPUs (AMD EPYC).", "a search for a step's saddles with the learned potential PET-MAD (90 atoms): 2,265 s on 16 vCPUs (AMD EPYC).", "rev-vdW-DF2 search for a saddle and its ends in our DFT code, with the learned potential PET-MAD choosing the steps, 2 runs (90 atoms): 358 to 1,867 s each on 16 vCPUs (Intel Xeon).", "rev-vdW-DF2 relaxation of a slab in our DFT code (84 atoms): 26 s on 16 vCPUs (AMD EPYC).", "rev-vdW-DF2 single point on a slab in our DFT code, with a search for lower electronic states, 3 runs (84 to 90 atoms): 15 to 705 s each on 16 vCPUs (AMD EPYC, Intel Xeon).", "r²SCAN+rVV10 single point on a slab in our DFT code, with a search for lower electronic states, 2 runs (84 to 90 atoms): 90 to 123 s each on 16 vCPUs (AMD EPYC).", "optB88-vdW single point on a slab in our DFT code, with a search for lower electronic states, 2 runs (84 to 90 atoms): 30 to 194 s each on 16 vCPUs (AMD EPYC).", "RPBE single point on a slab in our DFT code, with a search for lower electronic states, 2 runs (84 to 90 atoms): 37 to 39 s each on 16 vCPUs (AMD EPYC, Intel Xeon).", "searches for saddles and their ends with a learned potential, and not DFT (90 atoms): 19 s on one shared H100.", "rev-vdW-DF2 force constants of an adsorbate by finite differences in our DFT code (90 atoms): 736 s on 16 vCPUs (Intel Xeon)."]}